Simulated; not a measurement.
{"formula": "Ba2InNbO6", "space_group": "Fm-3m", "property": "point defect", "of": {"defect": "In on Ba's site"}, "method": {"name": "HSE06 supercell at one k-point, with the atoms held where r²SCAN left them after a search in PBEsol, and corrected for its size", "program": "VASP 6.6.1, with our DFT code for the band gap and the permittivities, and pydefect 0.10.1 for the correction", "known_error": "This sort of defect wasn't checked systematically, but donors' levels deeper than 0.1 eV were 0.3 eV from measured ones on average, and anion vacancies' 0.5 eV."}, "notes": ["Charges from +1 to −1 were calculated, in a supercell of 60 atoms whose images lie 10.2 Å apart. There, at one mean-value k-point, away from Γ, VASP relaxed ten defect structures with PBEsol, and then, with r²SCAN, the best at each charge that the defect held. A relaxation stops, often at its first step in the second functional, once it is predicted to gain under 4 meV more in the first or 8 meV in the second, and that gain is counted. One that runs out of steps may have up to 50 meV left. The size correction (after Kumagai and Oba) uses a static permittivity of 29.", "Only the nearest neighbours are listed, so longer bonds may be left out.", "In such a compound of Nb, HSE06's gap may be too wide as well as too narrow, and the levels' depths err with it.", "The remaining notes are on the crystal's structure and ground state.", "In a wide-gap oxide of Ti, V, Nb, Ta, Mo or W, the gap in r²SCAN is typically 0 to 15% below the measured edge of absorption, by our tests."], "values": {"host_band_gap_eV": 5.12, "stable_charges": [1, -1], "transition_levels": [{"charges": "+1/-1", "above_valence_band_eV": 2.49, "below_conduction_band_eV": 2.63}]}, "structure": {"cell": {"a": 8.307}, "sites": [["Ba", "8c", 0.25, 0.25, 0.25], ["In", "4a", 0, 0, 0], ["Nb", "4b", 0.5, 0.5, 0.5], ["O", "24e", 0.2603, 0, 0]], "relaxed_in": "r²SCAN", "starting_structure": "a calculated one from the Materials Project"}, "ground_state": {"method": "r²SCAN", "program": "our DFT code", "energy_above_hull_meV_per_atom": 0, "magnetic_order": "none"}, "notes_on_the_results": {"notes": ["VASP then ran HSE06 on three of the defect's structures and on the perfect cell, with the atoms held. Those are the states that were stable in r²SCAN or might become so, and the hybrid hasn't tested any other charge. The valence-band top is the perfect cell's highest level, moved by r²SCAN's step from its k-point to the true top, and the gap of 5.1 eV is HSE06's by our DFT code.", "As the Fermi level rises through the gap, the defect's charge goes from +1 to −1. (+1/−1) lies 2.49 eV above the valence-band top and 2.63 eV below the conduction-band bottom. It takes more than one electron at once (negative U), and there the charge 0 lies 0.25 eV higher.", "Counting from the valence-band top, the study from r²SCAN's energies, in the same gap, has (+1/−1) at 2.56 eV.", "At a charge of +1, it has 6 O at 2.28 to 2.35 Å, where Ba had 12 O at 2.94 Å (of which 6 O are now 3.29 to 3.63 Å away), and lies 0.6 Å off the site, and 3 O atoms have moved 0.7 Å towards the defect's site. At a charge of −1, it has 12 O at 2.96 to 3.06 Å, 4 In at 3.55 to 3.60 Å and 3 Nb at 3.56 to 3.61 Å, where Ba had 12 O at 2.94 Å, 4 In at 3.60 Å and 3 Nb at 3.60 Å."]}, "run_times": {"this_property": ["Our DFT code, r²SCAN single point (10 atoms, 4×4×4 k-mesh): 7 s on 4 vCPUs (AMD EPYC).", "Our DFT code, HSE06 single point (10 atoms, 4×4×4 k-mesh): 28 s on 16 vCPUs (AMD EPYC).", "Our DFT code, r²SCAN single point with band energies (10 atoms, 5×5×5 k-mesh, bands at 4 k-points): 13 s on 4 vCPUs (AMD EPYC).", "Our DFT code, r²SCAN DFPT Γ-point phonons, permittivity and Born charges with their ground state (10 atoms, 4×4×4 k-mesh, further k-points of its own for the field's response): 39 s on 4 vCPUs (AMD EPYC).", "pydefect, finite-size charge corrections, 11 runs: 2 to 3 s each on 4 vCPUs (AMD EPYC), summing to 26 s.", "Its runs, timed or not, include those on the perfect crystal, and the semilocal search for the defect's structures."]}}